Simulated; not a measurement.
{"material": "amorphous SmTaO₄ on 4H-SiC", "family": "amorphous insulators on GaN and silicon carbide", "design": {"channel": "4H-SiC", "host": "Ta", "guest": "Sm", "share": 0.5, "nitrogen": 0}, "what": "one periodic stack of amorphous SmTaO₄ and 4H-SiC(0001), with two interfaces", "formula": "Sm15Ta15C120H24O72Si120", "method": "Quenched from the melt with the learned potential PET-MAD, and partly relaxed in r²SCAN (our DFT code) with the channel's inner planes held. The barriers use this stack's line-up, HSE06 edges for the channel, and dielectric-dependent PBE0 edges for the vibrating glass. The channel is two mirrored halves, whose backs are capped with hydrogen and face each other across a gap.", "check_against_measurements": {"summary": "Barriers for holes were compared with 18 photoemission values from three groups, mostly of simple oxides on GaN. A change of insulator within one group's values was 0.63 eV off, against 1.03 eV for predicting no change, but among the metal oxides alone it was hardly better than predicting no change. Barriers for electrons failed the same check (1.6 eV off, no better than no change), and oxynitrides, the interface's own dipole and the other properties are unchecked.", "properties": {"barrier for holes": {"bar": "missed, with an error in a change of 0.63 eV, where 0.5 was allowed and predicting no change gives 1.03", "least_change_taken_as_resolved": "0.65 eV"}}, "failed": {"barrier for electrons": "an error in a change of 1.63 eV, against a bar of 0.50 and 1.60 for predicting no change"}}, "known_limit": "Against 12 measured cases on GaN and SiC, ten of this method's conduction edges were within about 0.8 eV, as often high as low. MgO's was about 3 eV too low, and that of an oxide of Al and Ti 1.5 eV too high. So a change in the barrier for electrons between insulators was no better than predicting none. Where our DFT code holds a lanthanide's 4f shell in the core, it uses pslibrary's PAW files with an added f projector. That projector was set by agreement with VASP, so a repeat in VASP isn't wholly independent.", "caveats": ["The learned potential treated Sm as Y. DFT has Sm with its 4f shell in the core, so the edges leave out any 4f levels.", "By our own rule, a cell is partly crystallised if its cations' strongest Bragg peak is over half a perfect crystal's. Glassy ones have 0.15 to 0.4 of it, and some lie between.", "The hybrid's gaps of these glasses can miss those of real films by about 2 eV either way. Silica's is 9.9 eV against a measured 8.9 (Afanas'ev and Stesmans, 2000), and MgO's barriers on GaN are 2.3 eV for holes and 0.1 for electrons, against a measured 1.2 and 2.8 (Supardan and colleagues, 2019)."], "quench_ps": 13.8, "partly_crystallised": false, "strongest_bragg_peak_of_the_cations": 0.286, "barriers_ev": {"electrons": 0.765, "holes": 1.851}, "r2scan_gap_at_one_k_point_ev": 2.453, "largest_force_left_ev_angstrom": 0.245, "structure_from_learned_potential": {"lattice_angstrom": [[9.228, 5.328, 0.0], [-9.228, 5.328, 0.0], [0.0, 0.0, 44.2]], "sites_fractional": [["Si", 0.0007, 0.5044, 0.6197], ["Si", 0.1672, 0.835, 0.6202], ["Si", 0.9977, 0.9975, 0.6199], ["Si", 0.1707, 0.3354, 0.6209], ["Si", 0.3346, 0.6661, 0.6196], ["Si", 0.3357, 0.1685, 0.6205], ["Si", 0.4977, 0.4972, 0.621], ["Si", 0.6665, 0.8343, 0.6195], ["Si", 0.4991, 0.996, 0.6205], ["Si", 0.6674, 0.3348, 0.6199], ["Si", 0.8346, 0.6663, 0.6202], ["Si", 0.8348, 0.1645, 0.6199], ["C", 0.1692, 0.6694, 0.6059], ["C", 0.3348, 0.0003, 0.6062], ["C", 0.166, 0.1663, 0.6069], ["C", 0.3338, 0.4996, 0.6057], ["C", 0.5002, 0.8325, 0.6052], ["C", 0.5014, 0.3343, 0.6057], ["C", 0.666, 0.6657, 0.6071], ["C", 0.8334, 0.9993, 0.6052], ["C", 0.6669, 0.1655, 0.6071], ["C", 0.8327, 0.5002, 0.6054], ["C", 0.0004, 0.8332, 0.6056], ["C", 0.0016, 0.334, 0.6068], ["Si", 0.1672, 0.6674, 0.5632], ["Si", 0.3335, 0.9999, 0.5634], ["Si", 0.1664, 0.1666, 0.5636], ["Si", 0.3333, 0.4997, 0.5631], ["Si", 0.4998, 0.8332, 0.5629], ["Si", 0.5003, 0.3337, 0.5632], ["Si", 0.6663, 0.6662, 0.5636], ["Si", 0.8334, 0.9999, 0.5628], ["Si", 0.6665, 0.1663, 0.5635], ["Si", 0.833, 0.5001, 0.563], ["Si", 0.0001, 0.8333, 0.563], ["Si", 0.0004, 0.3333, 0.5635], ["C", 0.1667, 0.5, 0.5489], ["C", 0.3333, 0.8333, 0.5489], ["C", 0.1667, 1.0, 0.5489], ["C", 0.3333, 0.3333, 0.5489], ["C", 0.5, 0.6667, 0.5489], ["C", 0.5, 0.1667, 0.5489], ["C", 0.6667, 0.5, 0.5489], ["C", 0.8333, 0.8333, 0.5489], ["C", 0.6667, 1.0, 0.5489], ["C", 0.8333, 0.3333, 0.5489], ["C", 0.0, 0.6667, 0.5489], ["C", 0.0, 0.1667, 0.5489], ["Si", 0.1667, 0.5, 0.5061], ["Si", 0.3333, 0.8333, 0.5061], ["Si", 0.1667, 1.0, 0.5061], ["Si", 0.3333, 0.3333, 0.5061], ["Si", 0.5, 0.6667, 0.5061], ["Si", 0.5, 0.1667, 0.5061], ["Si", 0.6667, 0.5, 0.5061], ["Si", 0.8333, 0.8333, 0.5061], ["Si", 0.6667, 1.0, 0.5061], ["Si", 0.8333, 0.3333, 0.5061], ["Si", 0.0, 0.6667, 0.5061], ["Si", 0.0, 0.1667, 0.5061], ["C", 0.1667, 0.6667, 0.4918], ["C", 0.3333, 0.0, 0.4918], ["C", 0.1667, 0.1667, 0.4918], ["C", 0.3333, 0.5, 0.4918], ["C", 0.5, 0.8333, 0.4918], ["C", 0.5, 0.3333, 0.4918], ["C", 0.6667, 0.6667, 0.4918], ["C", 0.8333, 0.0, 0.4918], ["C", 0.6667, 0.1667, 0.4918], ["C", 0.8333, 0.5, 0.4918], ["C", 0.0, 0.8333, 0.4918], ["C", 0.0, 0.3333, 0.4918], ["Si", 0.1667, 0.6667, 0.4491], ["Si", 0.3333, 0.0, 0.4491], ["Si", 0.1667, 0.1667, 0.4491], ["Si", 0.3333, 0.5, 0.4491], ["Si", 0.5, 0.8333, 0.4491], ["Si", 0.5, 0.3333, 0.4491], ["Si", 0.6667, 0.6667, 0.4491], ["Si", 0.8333, 0.0, 0.4491], ["Si", 0.6667, 0.1667, 0.4491], ["Si", 0.8333, 0.5, 0.4491], ["Si", 0.0, 0.8333, 0.4491], ["Si", 0.0, 0.3333, 0.4491], ["C", 1.0, 0.5, 0.435], ["C", 0.1667, 0.8333, 0.435], ["C", 0.0, 0.0, 0.435], ["C", 0.1667, 0.3333, 0.435], ["C", 0.3333, 0.6667, 0.435], ["C", 0.3333, 0.1667, 0.435], ["C", 0.5, 0.5, 0.435], ["C", 0.6667, 0.8333, 0.435], ["C", 0.5, 1.0, 0.435], ["C", 0.6667, 0.3333, 0.435], ["C", 0.8333, 0.6667, 0.435], ["C", 0.8333, 0.1667, 0.435], ["Si", 1.0, 0.5, 0.3921], ["Si", 0.1667, 0.8333, 0.3921], ["Si", 0.0, 0.0, 0.3921], ["Si", 0.1667, 0.3333, 0.3921], ["Si", 0.3333, 0.6667, 0.3921], ["Si", 0.3333, 0.1667, 0.3921], ["Si", 0.5, 0.5, 0.3921], ["Si", 0.6667, 0.8333, 0.3921], ["Si", 0.5, 1.0, 0.3921], ["Si", 0.6667, 0.3333, 0.3921], ["Si", 0.8333, 0.6667, 0.3921], ["Si", 0.8333, 0.1667, 0.3921], ["C", 0.1667, 0.6667, 0.3779], ["C", 0.3333, 0.0, 0.3779], ["C", 0.1667, 0.1667, 0.3779], ["C", 0.3333, 0.5, 0.3779], ["C", 0.5, 0.8333, 0.3779], ["C", 0.5, 0.3333, 0.3779], ["C", 0.6667, 0.6667, 0.3779], ["C", 0.8333, 0.0, 0.3779], ["C", 0.6667, 0.1667, 0.3779], ["C", 0.8333, 0.5, 0.3779], ["C", 0.0, 0.8333, 0.3779], ["C", 0.0, 0.3333, 0.3779], ["H", 0.1667, 0.6667, 0.3537], ["H", 0.3333, 0.0, 0.3537], ["H", 0.1667, 0.1667, 0.3537], ["H", 0.3333, 0.5, 0.3537], ["H", 0.5, 0.8333, 0.3537], ["H", 0.5, 0.3333, 0.3537], ["H", 0.6667, 0.6667, 0.3537], ["H", 0.8333, 0.0, 0.3537], ["H", 0.6667, 0.1667, 0.3537], ["H", 0.8333, 0.5, 0.3537], ["H", 0.0, 0.8333, 0.3537], ["H", 0.0, 0.3333, 0.3537], ["Si", 0.0004, 0.5068, 0.9992], ["Si", 0.1735, 0.8411, 0.9992], ["Si", 0.9999, 0.0037, 0.0007], ["Si", 0.1649, 0.3379, 0.0014], ["Si", 0.3352, 0.6709, 0.0002], ["Si", 0.3288, 0.1721, 0.0014], ["Si", 0.4986, 0.5043, 0.9988], ["Si", 0.667, 0.8364, 0.0012], ["Si", 0.5036, 0.0014, 0.0012], ["Si", 0.6617, 0.3327, 0.9978], ["Si", 0.8374, 0.6719, 0.9995], ["Si", 0.8348, 0.173, 0.9984], ["C", 0.169, 0.6719, 0.0136], ["C", 0.3376, 0.0071, 0.014], ["C", 0.1636, 0.1703, 0.0153], ["C", 0.3336, 0.5037, 0.0141], ["C", 0.5, 0.8348, 0.0152], ["C", 0.4991, 0.3375, 0.0134], ["C", 0.6678, 0.6688, 0.0135], ["C", 0.8335, 0.0042, 0.0137], ["C", 0.6673, 0.1705, 0.0135], ["C", 0.8299, 0.5006, 0.0131], ["C", 0.0035, 0.8378, 0.0138], ["C", 0.9997, 0.3387, 0.0141], ["Si", 0.167, 0.6674, 0.0566], ["Si", 0.3341, 0.0012, 0.057], ["Si", 0.1659, 0.1672, 0.0576], ["Si", 0.3335, 0.5007, 0.057], ["Si", 0.4997, 0.8334, 0.0575], ["Si", 0.5004, 0.3344, 0.0566], ["Si", 0.6668, 0.6666, 0.0567], ["Si", 0.8335, 0.001, 0.0568], ["Si", 0.6671, 0.1679, 0.0566], ["Si", 0.8323, 0.4995, 0.0563], ["Si", 0.0006, 0.8338, 0.0567], ["Si", 0.9997, 0.3343, 0.0568], ["C", 0.1667, 0.5, 0.0711], ["C", 0.3333, 0.8333, 0.0711], ["C", 0.1667, 1.0, 0.0711], ["C", 0.3333, 0.3333, 0.0711], ["C", 0.5, 0.6667, 0.0711], ["C", 0.5, 0.1667, 0.0711], ["C", 0.6667, 0.5, 0.0711], ["C", 0.8333, 0.8333, 0.0711], ["C", 0.6667, 1.0, 0.0711], ["C", 0.8333, 0.3333, 0.0711], ["C", 0.0, 0.6667, 0.0711], ["C", 0.0, 0.1667, 0.0711], ["Si", 0.1667, 0.5, 0.1139], ["Si", 0.3333, 0.8333, 0.1139], ["Si", 0.1667, 1.0, 0.1139], ["Si", 0.3333, 0.3333, 0.1139], ["Si", 0.5, 0.6667, 0.1139], ["Si", 0.5, 0.1667, 0.1139], ["Si", 0.6667, 0.5, 0.1139], ["Si", 0.8333, 0.8333, 0.1139], ["Si", 0.6667, 1.0, 0.1139], ["Si", 0.8333, 0.3333, 0.1139], ["Si", 0.0, 0.6667, 0.1139], ["Si", 0.0, 0.1667, 0.1139], ["C", 0.1667, 0.6667, 0.1282], ["C", 0.3333, 0.0, 0.1282], ["C", 0.1667, 0.1667, 0.1282], ["C", 0.3333, 0.5, 0.1282], ["C", 0.5, 0.8333, 0.1282], ["C", 0.5, 0.3333, 0.1282], ["C", 0.6667, 0.6667, 0.1282], ["C", 0.8333, 0.0, 0.1282], ["C", 0.6667, 0.1667, 0.1282], ["C", 0.8333, 0.5, 0.1282], ["C", 0.0, 0.8333, 0.1282], ["C", 0.0, 0.3333, 0.1282], ["Si", 0.1667, 0.6667, 0.1709], ["Si", 0.3333, 0.0, 0.1709], ["Si", 0.1667, 0.1667, 0.1709], ["Si", 0.3333, 0.5, 0.1709], ["Si", 0.5, 0.8333, 0.1709], ["Si", 0.5, 0.3333, 0.1709], ["Si", 0.6667, 0.6667, 0.1709], ["Si", 0.8333, 0.0, 0.1709], ["Si", 0.6667, 0.1667, 0.1709], ["Si", 0.8333, 0.5, 0.1709], ["Si", 0.0, 0.8333, 0.1709], ["Si", 0.0, 0.3333, 0.1709], ["C", 1.0, 0.5, 0.185], ["C", 0.1667, 0.8333, 0.185], ["C", 0.0, 0.0, 0.185], ["C", 0.1667, 0.3333, 0.185], ["C", 0.3333, 0.6667, 0.185], ["C", 0.3333, 0.1667, 0.185], ["C", 0.5, 0.5, 0.185], ["C", 0.6667, 0.8333, 0.185], ["C", 0.5, 1.0, 0.185], ["C", 0.6667, 0.3333, 0.185], ["C", 0.8333, 0.6667, 0.185], ["C", 0.8333, 0.1667, 0.185], ["Si", 1.0, 0.5, 0.2279], ["Si", 0.1667, 0.8333, 0.2279], ["Si", 0.0, 0.0, 0.2279], ["Si", 0.1667, 0.3333, 0.2279], ["Si", 0.3333, 0.6667, 0.2279], ["Si", 0.3333, 0.1667, 0.2279], ["Si", 0.5, 0.5, 0.2279], ["Si", 0.6667, 0.8333, 0.2279], ["Si", 0.5, 1.0, 0.2279], ["Si", 0.6667, 0.3333, 0.2279], ["Si", 0.8333, 0.6667, 0.2279], ["Si", 0.8333, 0.1667, 0.2279], ["C", 0.1667, 0.6667, 0.2421], ["C", 0.3333, 0.0, 0.2421], ["C", 0.1667, 0.1667, 0.2421], ["C", 0.3333, 0.5, 0.2421], ["C", 0.5, 0.8333, 0.2421], ["C", 0.5, 0.3333, 0.2421], ["C", 0.6667, 0.6667, 0.2421], ["C", 0.8333, 0.0, 0.2421], ["C", 0.6667, 0.1667, 0.2421], ["C", 0.8333, 0.5, 0.2421], ["C", 0.0, 0.8333, 0.2421], ["C", 0.0, 0.3333, 0.2421], ["H", 0.1667, 0.6667, 0.2663], ["H", 0.3333, 0.0, 0.2663], ["H", 0.1667, 0.1667, 0.2663], ["H", 0.3333, 0.5, 0.2663], ["H", 0.5, 0.8333, 0.2663], ["H", 0.5, 0.3333, 0.2663], ["H", 0.6667, 0.6667, 0.2663], ["H", 0.8333, 0.0, 0.2663], ["H", 0.6667, 0.1667, 0.2663], ["H", 0.8333, 0.5, 0.2663], ["H", 0.0, 0.8333, 0.2663], ["H", 0.0, 0.3333, 0.2663], ["O", 0.1882, 0.4458, 0.7139], ["O", 0.8396, 0.3712, 0.7146], ["O", 0.4388, 0.2441, 0.8192], ["Ta", 0.4946, 0.3557, 0.8604], ["Ta", 0.836, 0.9977, 0.6867], ["Sm", 0.9985, 0.3621, 0.6857], ["O", 0.085, 0.7297, 0.8812], ["O", 0.1489, 0.8559, 0.8033], ["O", 0.5617, 0.5042, 0.8904], ["O", 0.4902, 0.9757, 0.658], ["O", 0.579, 0.5209, 0.7772], ["O", 0.6579, 0.5085, 0.7194], ["O", 0.4913, 0.5076, 0.9614], ["O", 0.9249, 0.2442, 0.8464], ["O", 0.513, 0.7284, 0.7699], ["O", 0.3088, 0.1756, 0.9643], ["Ta", 0.6831, 0.3714, 0.6997], ["Sm", 0.7831, 0.561, 0.8017], ["O", 0.0002, 0.518, 0.9628], ["O", 0.6539, 0.8372, 0.9643], ["O", 0.3251, 0.987, 0.8471], ["Sm", 0.482, 0.3008, 0.7617], ["O", 0.8471, 0.6812, 0.9624], ["Sm", 0.8806, 0.9345, 0.8062], ["O", 0.7168, 0.165, 0.8926], ["Sm", 0.1137, 0.2602, 0.7509], ["Ta", 0.9973, 0.8005, 0.6863], ["O", 0.5332, 0.2086, 0.7184], ["Sm", 0.352, 0.0383, 0.6901], ["O", 0.4504, 0.9474, 0.9087], ["Ta", 0.3419, 0.4449, 0.6915], ["O", 0.3432, 0.1737, 0.6566], ["O", 0.8508, 0.7351, 0.8399], ["O", 0.3014, 0.3319, 0.9171], ["Ta", 0.44, 0.5822, 0.7974], ["O", 0.8309, 0.7225, 0.8998], ["Ta", 0.3113, 0.5042, 0.9325], ["O", 0.8374, 0.4839, 0.9036], ["O", 0.1115, 0.099, 0.8262], ["Ta", 0.8418, 0.1047, 0.8789], ["O", 0.3644, 0.8497, 0.7099], ["O", 0.0245, 0.044, 0.7675], ["Sm", 0.6517, 0.7358, 0.8729], ["O", 0.6968, 0.9245, 0.907], ["O", 0.4794, 0.4833, 0.6578], ["Sm", 0.2101, 0.7364, 0.8381], ["Sm", 0.1506, 0.3422, 0.8273], ["O", 0.8488, 0.6721, 0.6572], ["O", 0.3439, 0.3206, 0.7204], ["Sm", 0.6806, 0.5235, 0.9316], ["O", 0.9755, 0.9803, 0.6572], ["O", 0.6399, 0.3214, 0.9598], ["O", 0.6663, 0.8514, 0.6565], ["O", 0.661, 0.9294, 0.7096], ["Ta", 0.2581, 0.0632, 0.8135], ["O", 0.6711, 0.3395, 0.6572], ["O", 0.4774, 0.2028, 0.8861], ["O", 0.1416, 0.9725, 0.7083], ["O", 0.351, 0.6726, 0.9623], ["O", 0.3486, 0.67, 0.6568], ["O", 0.1696, 0.3404, 0.9635], ["O", 0.4753, 0.6402, 0.7057], ["O", 0.8432, 0.1539, 0.6575], ["Ta", 0.5396, 0.8571, 0.9336], ["Ta", 0.8873, 0.6131, 0.8674], ["O", 0.1536, 0.4832, 0.9129], ["O", 0.643, 0.1393, 0.8357], ["O", 0.1835, 0.3489, 0.6586], ["Sm", 0.0359, 0.7886, 0.9273], ["O", 0.0011, 0.515, 0.6557], ["O", 0.7211, 0.3284, 0.7848], ["O", 0.0119, 0.0186, 0.9632], ["Sm", 0.6671, 0.7035, 0.7397], ["Sm", 0.9187, 0.3577, 0.929], ["O", 0.2951, 0.3787, 0.785], ["O", 0.2989, 0.0863, 0.7711], ["O", 0.7929, 0.9538, 0.852], ["O", 0.8528, 0.8435, 0.7065], ["O", 0.8387, 0.1861, 0.9622], ["Ta", 0.8024, 0.2264, 0.8047], ["O", 0.3293, 0.3675, 0.8542], ["O", 0.9576, 0.1537, 0.7107], ["O", 0.9922, 0.693, 0.718], ["Ta", 0.5078, 0.0306, 0.8653], ["O", 0.9978, 0.3154, 0.7886], ["O", 0.85, 0.7578, 0.7739], ["Ta", 0.1439, 0.1578, 0.9341], ["O", 0.461, 0.6752, 0.9114], ["O", 0.161, 0.8433, 0.6577], ["Sm", 0.433, 0.1151, 0.9341], ["O", 0.5087, 0.9893, 0.9636], ["O", 0.7582, 0.0501, 0.7908], ["Sm", 0.0781, 0.8813, 0.7544], ["O", 0.1923, 0.8572, 0.9628], ["O", 0.463, 0.8467, 0.8551], ["O", 0.5668, 0.6352, 0.8296], ["O", 0.1828, 0.0289, 0.9146], ["O", 0.6933, 0.4518, 0.8461], ["Ta", 0.4802, 0.8132, 0.6866], ["O", 0.277, 0.5833, 0.8183], ["O", 0.9709, 0.5663, 0.833], ["O", 0.9966, 0.1675, 0.9074]]}, "structure_after_r2scan": {"lattice_angstrom": [[9.228, 5.328, 0.0], [-9.228, 5.328, 0.0], [0.0, 0.0, 44.2]], "sites_fractional": [["Si", 0.999, 0.5022, 0.62], ["Si", 0.1651, 0.8347, 0.6197], ["Si", 0.9952, 0.9962, 0.6196], ["Si", 0.171, 0.3342, 0.6205], ["Si", 0.3319, 0.6646, 0.6189], ["Si", 0.3337, 0.1677, 0.6199], ["Si", 0.4985, 0.4967, 0.6199], ["Si", 0.6632, 0.8321, 0.619], ["Si", 0.4964, 0.9933, 0.621], ["Si", 0.6663, 0.3326, 0.6198], ["Si", 0.8321, 0.6644, 0.6192], ["Si", 0.8335, 0.1636, 0.62], ["C", 0.1666, 0.6681, 0.6059], ["C", 0.3336, 0.9996, 0.6063], ["C", 0.1641, 0.1647, 0.6065], ["C", 0.3333, 0.4989, 0.6054], ["C", 0.4977, 0.8312, 0.605], ["C", 0.5008, 0.3327, 0.6054], ["C", 0.6651, 0.6654, 0.6064], ["C", 0.8311, 0.9982, 0.6052], ["C", 0.6651, 0.1633, 0.6073], ["C", 0.8314, 0.4982, 0.6053], ["C", 0.9984, 0.8323, 0.6052], ["C", 0.001, 0.3327, 0.607], ["Si", 0.1667, 0.6672, 0.5631], ["Si", 0.3336, 0.9998, 0.5633], ["Si", 0.1659, 0.1662, 0.5634], ["Si", 0.3332, 0.4996, 0.5629], ["Si", 0.4994, 0.8331, 0.5628], ["Si", 0.5004, 0.3334, 0.563], ["Si", 0.6661, 0.6662, 0.5632], ["Si", 0.833, 0.9997, 0.5628], ["Si", 0.6661, 0.1657, 0.5636], ["Si", 0.8327, 0.4996, 0.563], ["Si", 0.9998, 0.8332, 0.5628], ["Si", 0.0004, 0.3331, 0.5636], ["C", 0.1667, 0.5, 0.5489], ["C", 0.3333, 0.8333, 0.5489], ["C", 0.1667, 1.0, 0.5489], ["C", 0.3333, 0.3333, 0.5489], ["C", 0.5, 0.6667, 0.5489], ["C", 0.5, 0.1667, 0.5489], ["C", 0.6667, 0.5, 0.5489], ["C", 0.8333, 0.8333, 0.5489], ["C", 0.6667, 1.0, 0.5489], ["C", 0.8333, 0.3333, 0.5489], ["C", 0.0, 0.6667, 0.5489], ["C", 0.0, 0.1667, 0.5489], ["Si", 0.1667, 0.5, 0.5061], ["Si", 0.3333, 0.8333, 0.5061], ["Si", 0.1667, 1.0, 0.5061], ["Si", 0.3333, 0.3333, 0.5061], ["Si", 0.5, 0.6667, 0.5061], ["Si", 0.5, 0.1667, 0.5061], ["Si", 0.6667, 0.5, 0.5061], ["Si", 0.8333, 0.8333, 0.5061], ["Si", 0.6667, 1.0, 0.5061], ["Si", 0.8333, 0.3333, 0.5061], ["Si", 0.0, 0.6667, 0.5061], ["Si", 0.0, 0.1667, 0.5061], ["C", 0.1667, 0.6667, 0.4918], ["C", 0.3333, 0.0, 0.4918], ["C", 0.1667, 0.1667, 0.4918], ["C", 0.3333, 0.5, 0.4918], ["C", 0.5, 0.8333, 0.4918], ["C", 0.5, 0.3333, 0.4918], ["C", 0.6667, 0.6667, 0.4918], ["C", 0.8333, 0.0, 0.4918], ["C", 0.6667, 0.1667, 0.4918], ["C", 0.8333, 0.5, 0.4918], ["C", 0.0, 0.8333, 0.4918], ["C", 0.0, 0.3333, 0.4918], ["Si", 0.1667, 0.6667, 0.4491], ["Si", 0.3333, 0.0, 0.4491], ["Si", 0.1667, 0.1667, 0.4491], ["Si", 0.3333, 0.5, 0.4491], ["Si", 0.5, 0.8333, 0.4491], ["Si", 0.5, 0.3333, 0.4491], ["Si", 0.6667, 0.6667, 0.4491], ["Si", 0.8333, 0.0, 0.4491], ["Si", 0.6667, 0.1667, 0.4491], ["Si", 0.8333, 0.5, 0.4491], ["Si", 0.0, 0.8333, 0.4491], ["Si", 0.0, 0.3333, 0.4491], ["C", 1.0, 0.5, 0.435], ["C", 0.1667, 0.8333, 0.435], ["C", 0.0, 0.0, 0.435], ["C", 0.1667, 0.3333, 0.435], ["C", 0.3333, 0.6667, 0.435], ["C", 0.3333, 0.1667, 0.435], ["C", 0.5, 0.5, 0.435], ["C", 0.6667, 0.8333, 0.435], ["C", 0.5, 1.0, 0.435], ["C", 0.6667, 0.3333, 0.435], ["C", 0.8333, 0.6667, 0.435], ["C", 0.8333, 0.1667, 0.435], ["Si", 1.0, 0.5, 0.3921], ["Si", 0.1667, 0.8333, 0.3921], ["Si", 0.0, 0.0, 0.3921], ["Si", 0.1667, 0.3333, 0.3921], ["Si", 0.3333, 0.6667, 0.3921], ["Si", 0.3333, 0.1667, 0.3921], ["Si", 0.5, 0.5, 0.3921], ["Si", 0.6667, 0.8333, 0.3921], ["Si", 0.5, 1.0, 0.3921], ["Si", 0.6667, 0.3333, 0.3921], ["Si", 0.8333, 0.6667, 0.3921], ["Si", 0.8333, 0.1667, 0.3921], ["C", 0.1667, 0.6667, 0.3779], ["C", 0.3333, 0.0, 0.3779], ["C", 0.1667, 0.1667, 0.3779], ["C", 0.3333, 0.5, 0.3779], ["C", 0.5, 0.8333, 0.3779], ["C", 0.5, 0.3333, 0.3779], ["C", 0.6667, 0.6667, 0.3779], ["C", 0.8333, 0.0, 0.3779], ["C", 0.6667, 0.1667, 0.3779], ["C", 0.8333, 0.5, 0.3779], ["C", 0.0, 0.8333, 0.3779], ["C", 0.0, 0.3333, 0.3779], ["H", 0.1667, 0.6667, 0.3537], ["H", 0.3333, 0.0, 0.3537], ["H", 0.1667, 0.1667, 0.3537], ["H", 0.3333, 0.5, 0.3537], ["H", 0.5, 0.8333, 0.3537], ["H", 0.5, 0.3333, 0.3537], ["H", 0.6667, 0.6667, 0.3537], ["H", 0.8333, 0.0, 0.3537], ["H", 0.6667, 0.1667, 0.3537], ["H", 0.8333, 0.5, 0.3537], ["H", 0.0, 0.8333, 0.3537], ["H", 0.0, 0.3333, 0.3537], ["Si", 0.9997, 0.5046, 0.9989], ["Si", 0.1753, 0.8398, 0.9993], ["Si", 0.9989, 0.0004, 0.0008], ["Si", 0.1634, 0.3341, 0.0015], ["Si", 0.3346, 0.6673, 0.0003], ["Si", 0.3288, 0.169, 0.0014], ["Si", 0.4967, 0.4997, 0.0], ["Si", 0.6673, 0.8326, 0.0018], ["Si", 0.5046, 0.997, 0.001], ["Si", 0.6604, 0.3275, 0.9984], ["Si", 0.8357, 0.6682, 0.9997], ["Si", 0.8332, 0.1679, 0.9991], ["C", 0.1686, 0.6694, 0.0135], ["C", 0.339, 0.0052, 0.014], ["C", 0.1633, 0.1675, 0.0152], ["C", 0.3315, 0.5001, 0.0145], ["C", 0.4996, 0.8309, 0.0153], ["C", 0.4982, 0.3339, 0.0139], ["C", 0.6669, 0.6653, 0.014], ["C", 0.8334, 0.0008, 0.0142], ["C", 0.6668, 0.1664, 0.014], ["C", 0.8296, 0.4977, 0.0131], ["C", 0.0034, 0.835, 0.0135], ["C", 0.9989, 0.3363, 0.0139], ["Si", 0.1669, 0.667, 0.0565], ["Si", 0.3347, 0.0011, 0.0569], ["Si", 0.1658, 0.1667, 0.0575], ["Si", 0.3329, 0.5001, 0.0571], ["Si", 0.4995, 0.8327, 0.0575], ["Si", 0.5001, 0.3335, 0.0568], ["Si", 0.6667, 0.6659, 0.0569], ["Si", 0.8335, 0.0004, 0.057], ["Si", 0.6667, 0.167, 0.0567], ["Si", 0.8322, 0.4989, 0.0562], ["Si", 0.0006, 0.8334, 0.0566], ["Si", 0.9995, 0.334, 0.0567], ["C", 0.1667, 0.5, 0.0711], ["C", 0.3333, 0.8333, 0.0711], ["C", 0.1667, 1.0, 0.0711], ["C", 0.3333, 0.3333, 0.0711], ["C", 0.5, 0.6667, 0.0711], ["C", 0.5, 0.1667, 0.0711], ["C", 0.6667, 0.5, 0.0711], ["C", 0.8333, 0.8333, 0.0711], ["C", 0.6667, 1.0, 0.0711], ["C", 0.8333, 0.3333, 0.0711], ["C", 0.0, 0.6667, 0.0711], ["C", 0.0, 0.1667, 0.0711], ["Si", 0.1667, 0.5, 0.1139], ["Si", 0.3333, 0.8333, 0.1139], ["Si", 0.1667, 1.0, 0.1139], ["Si", 0.3333, 0.3333, 0.1139], ["Si", 0.5, 0.6667, 0.1139], ["Si", 0.5, 0.1667, 0.1139], ["Si", 0.6667, 0.5, 0.1139], ["Si", 0.8333, 0.8333, 0.1139], ["Si", 0.6667, 1.0, 0.1139], ["Si", 0.8333, 0.3333, 0.1139], ["Si", 0.0, 0.6667, 0.1139], ["Si", 0.0, 0.1667, 0.1139], ["C", 0.1667, 0.6667, 0.1282], ["C", 0.3333, 0.0, 0.1282], ["C", 0.1667, 0.1667, 0.1282], ["C", 0.3333, 0.5, 0.1282], ["C", 0.5, 0.8333, 0.1282], ["C", 0.5, 0.3333, 0.1282], ["C", 0.6667, 0.6667, 0.1282], ["C", 0.8333, 0.0, 0.1282], ["C", 0.6667, 0.1667, 0.1282], ["C", 0.8333, 0.5, 0.1282], ["C", 0.0, 0.8333, 0.1282], ["C", 0.0, 0.3333, 0.1282], ["Si", 0.1667, 0.6667, 0.1709], ["Si", 0.3333, 0.0, 0.1709], ["Si", 0.1667, 0.1667, 0.1709], ["Si", 0.3333, 0.5, 0.1709], ["Si", 0.5, 0.8333, 0.1709], ["Si", 0.5, 0.3333, 0.1709], ["Si", 0.6667, 0.6667, 0.1709], ["Si", 0.8333, 0.0, 0.1709], ["Si", 0.6667, 0.1667, 0.1709], ["Si", 0.8333, 0.5, 0.1709], ["Si", 0.0, 0.8333, 0.1709], ["Si", 0.0, 0.3333, 0.1709], ["C", 1.0, 0.5, 0.185], ["C", 0.1667, 0.8333, 0.185], ["C", 0.0, 0.0, 0.185], ["C", 0.1667, 0.3333, 0.185], ["C", 0.3333, 0.6667, 0.185], ["C", 0.3333, 0.1667, 0.185], ["C", 0.5, 0.5, 0.185], ["C", 0.6667, 0.8333, 0.185], ["C", 0.5, 1.0, 0.185], ["C", 0.6667, 0.3333, 0.185], ["C", 0.8333, 0.6667, 0.185], ["C", 0.8333, 0.1667, 0.185], ["Si", 1.0, 0.5, 0.2279], ["Si", 0.1667, 0.8333, 0.2279], ["Si", 0.0, 0.0, 0.2279], ["Si", 0.1667, 0.3333, 0.2279], ["Si", 0.3333, 0.6667, 0.2279], ["Si", 0.3333, 0.1667, 0.2279], ["Si", 0.5, 0.5, 0.2279], ["Si", 0.6667, 0.8333, 0.2279], ["Si", 0.5, 1.0, 0.2279], ["Si", 0.6667, 0.3333, 0.2279], ["Si", 0.8333, 0.6667, 0.2279], ["Si", 0.8333, 0.1667, 0.2279], ["C", 0.1667, 0.6667, 0.2421], ["C", 0.3333, 0.0, 0.2421], ["C", 0.1667, 0.1667, 0.2421], ["C", 0.3333, 0.5, 0.2421], ["C", 0.5, 0.8333, 0.2421], ["C", 0.5, 0.3333, 0.2421], ["C", 0.6667, 0.6667, 0.2421], ["C", 0.8333, 0.0, 0.2421], ["C", 0.6667, 0.1667, 0.2421], ["C", 0.8333, 0.5, 0.2421], ["C", 0.0, 0.8333, 0.2421], ["C", 0.0, 0.3333, 0.2421], ["H", 0.1667, 0.6667, 0.2663], ["H", 0.3333, 0.0, 0.2663], ["H", 0.1667, 0.1667, 0.2663], ["H", 0.3333, 0.5, 0.2663], ["H", 0.5, 0.8333, 0.2663], ["H", 0.5, 0.3333, 0.2663], ["H", 0.6667, 0.6667, 0.2663], ["H", 0.8333, 0.0, 0.2663], ["H", 0.6667, 0.1667, 0.2663], ["H", 0.8333, 0.5, 0.2663], ["H", 0.0, 0.8333, 0.2663], ["H", 0.0, 0.3333, 0.2663], ["O", 0.201, 0.4181, 0.7156], ["O", 0.8488, 0.3823, 0.7175], ["O", 0.4288, 0.1977, 0.8176], ["Ta", 0.5095, 0.3221, 0.8549], ["Ta", 0.8199, 0.9893, 0.6857], ["Sm", 0.0068, 0.3618, 0.6883], ["O", 0.074, 0.694, 0.8828], ["O", 0.1361, 0.802, 0.8043], ["O", 0.5668, 0.4644, 0.8862], ["O", 0.4827, 0.9691, 0.6585], ["O", 0.5984, 0.4943, 0.7842], ["O", 0.6412, 0.4879, 0.7208], ["O", 0.4829, 0.4963, 0.9629], ["O", 0.9193, 0.1955, 0.8428], ["O", 0.4697, 0.6552, 0.764], ["O", 0.3074, 0.1707, 0.9641], ["Ta", 0.692, 0.3707, 0.6995], ["Sm", 0.822, 0.5259, 0.7982], ["O", 0.0013, 0.5171, 0.9622], ["O", 0.6587, 0.8287, 0.965], ["O", 0.3316, 0.9463, 0.8429], ["Sm", 0.4932, 0.2708, 0.7637], ["O", 0.8421, 0.6742, 0.9626], ["Sm", 0.882, 0.881, 0.8091], ["O", 0.7104, 0.1329, 0.8875], ["Sm", 0.1277, 0.2031, 0.7473], ["Ta", 0.9897, 0.802, 0.684], ["O", 0.5568, 0.1992, 0.7173], ["Sm", 0.3502, 0.0458, 0.6914], ["O", 0.4488, 0.921, 0.9085], ["Ta", 0.3495, 0.4253, 0.6904], ["O", 0.3373, 0.1765, 0.656], ["O", 0.8334, 0.6766, 0.8383], ["O", 0.3037, 0.3242, 0.9164], ["Ta", 0.4518, 0.5532, 0.7981], ["O", 0.8258, 0.6916, 0.8982], ["Ta", 0.3101, 0.493, 0.9338], ["O", 0.8154, 0.4417, 0.9031], ["O", 0.129, 0.0668, 0.8331], ["Ta", 0.8441, 0.0735, 0.879], ["O", 0.3413, 0.8295, 0.7102], ["O", 0.0845, 0.0104, 0.7778], ["Sm", 0.6254, 0.6977, 0.8687], ["O", 0.7002, 0.9069, 0.9076], ["O", 0.4868, 0.4828, 0.6566], ["Sm", 0.2131, 0.6942, 0.8406], ["Sm", 0.1615, 0.2999, 0.8247], ["O", 0.842, 0.6685, 0.6562], ["O", 0.3484, 0.2827, 0.7158], ["Sm", 0.6673, 0.5078, 0.9319], ["O", 0.9704, 0.9773, 0.657], ["O", 0.6361, 0.3094, 0.9609], ["O", 0.6574, 0.8452, 0.6561], ["O", 0.6469, 0.9241, 0.709], ["Ta", 0.2455, 0.0153, 0.8097], ["O", 0.6711, 0.3336, 0.6572], ["O", 0.4703, 0.1627, 0.8817], ["O", 0.1264, 0.9654, 0.7107], ["O", 0.3501, 0.6655, 0.9623], ["O", 0.3395, 0.6669, 0.656], ["O", 0.1646, 0.3344, 0.9633], ["O", 0.4707, 0.6283, 0.7031], ["O", 0.8415, 0.1522, 0.6577], ["Ta", 0.5426, 0.8409, 0.934], ["Ta", 0.8792, 0.5744, 0.8688], ["O", 0.1645, 0.484, 0.9111], ["O", 0.6391, 0.0767, 0.8311], ["O", 0.1892, 0.3463, 0.6584], ["Sm", 0.033, 0.7714, 0.9279], ["O", 0.9987, 0.5089, 0.656], ["O", 0.7313, 0.2803, 0.7835], ["O", 0.0111, 0.0129, 0.9632], ["Sm", 0.6702, 0.6925, 0.7404], ["Sm", 0.9258, 0.3429, 0.9287], ["O", 0.3077, 0.3381, 0.7817], ["O", 0.3265, 0.0339, 0.769], ["O", 0.8206, 0.9174, 0.857], ["O", 0.8385, 0.8338, 0.704], ["O", 0.8347, 0.1727, 0.9629], ["Ta", 0.807, 0.1698, 0.8017], ["O", 0.4074, 0.4172, 0.8404], ["O", 0.9437, 0.1356, 0.7119], ["O", 0.9861, 0.6765, 0.7118], ["Ta", 0.5108, 0.9976, 0.8634], ["O", 0.0039, 0.2635, 0.786], ["O", 0.8692, 0.7273, 0.7699], ["Ta", 0.1462, 0.1478, 0.9344], ["O", 0.4741, 0.6525, 0.9137], ["O", 0.1564, 0.848, 0.6571], ["Sm", 0.4311, 0.0974, 0.9331], ["O", 0.5136, 0.979, 0.9636], ["O", 0.7683, 0.997, 0.7857], ["Sm", 0.107, 0.8272, 0.752], ["O", 0.2023, 0.8607, 0.963], ["O", 0.4683, 0.807, 0.8591], ["O", 0.6099, 0.7065, 0.8184], ["O", 0.1791, 0.0182, 0.914], ["O", 0.6986, 0.399, 0.8427], ["Ta", 0.4647, 0.8, 0.6869], ["O", 0.28, 0.5477, 0.8167], ["O", 0.9735, 0.5222, 0.8365], ["O", 0.9998, 0.1608, 0.9076]]}, "definitions": "The barrier for holes is the channel's valence edge less the insulator's, and that for electrons is the insulator's conduction edge less the channel's. By our own rule, the glass's valence edge passes over one filled level for every 20 anions, which in oxides usually puts it 0.2 to 0.7 eV under the highest, and with nitrogen can put it further. Its conduction edge passes over up to as many empty levels that are spread over fewer than ten atoms.", "run_times": ["r²SCAN and HSE06 on the channel's crystal in our DFT code (8 atoms): 8 s on 16 vCPUs (Intel Xeon).", "melt, quench and vibrations of the glass with PET-MAD, 6 runs (96 atoms): 1,898 to 2,671 s each on 4 vCPUs (AMD EPYC, Intel Xeon).", "r²SCAN relaxation of the glass in our DFT code, 6 runs (96 atoms): 141 to 667 s each on 16 vCPUs (AMD EPYC, Intel Xeon).", "levels of the glass in our DFT code, once with HSE06 and twice with dielectric-dependent PBE0, 6 runs (96 atoms): 195 to 432 s each on 16 vCPUs (AMD EPYC, Intel Xeon).", "melt and quench of the insulator on the channel with PET-MAD, 10 runs (270 atoms): 697 to 2,764 s each on 16 vCPUs (AMD EPYC, Intel Xeon).", "r²SCAN relaxation of the stack in our DFT code, 10 runs (366 atoms): 215 to 384 s each on 16 vCPUs (AMD EPYC, Intel Xeon)."]}